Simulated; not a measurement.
{"series": "On β-ZrF₄(100), a compound of Al hands one CH₃ to one Zr atom, and leaves with one of the surface's halogen atoms", "what_changes": "the ligands that stay", "about": "These values are gathered from the members' own records, and the series may have further members that aren't given here. A pair of members is compared in the methods that have both. The methods disagree on it if two put it in opposite orders, each by more than any stated margin, and it's otherwise too close to tell if one is within that margin. Signs are counted likewise. A percentage is null where the mean size is within the margin. Agreement between methods doesn't show that they're right.", "quantities": [{"quantity": "the barrier from the lowest earlier minimum on the surface to the saddle, in eV", "methods_and_checks": ["A model of a step in thermal atomic layer etching. Materials and reagents are varied systematically, so this pair needn't be a known or workable etch. A star marks what is bound to the surface. Each gas is the one written molecule, though some would condense or form dimers, as those of Al and Ga do strongly. Plane-wave PAW DFT on slabs in the DFT code, with no zero-point terms. A learned potential proposed the structures, r²SCAN+rVV10 converged them, and any other method is a single point on those. This sort missed our check against the temperatures at which chlorosilanes begin to exchange Cl for F on fluoride powders, which tests only an order. Over 14 cases, the path's highest point over the free reagent in r²SCAN+rVV10 put 16 of 22 like pairs (73%) in the measured order, where the mark was 75% and chance gives 50%. No other reagent or sort of surface was tested. Si(CH₃)₄, which doesn't react, lay above SiCl₄ on 5 of the 5 fluorides that have both values, where the mark was 5 of 6. No single step's measured barrier was found. RPBE has no dispersion term, so can put a state that dispersion binds, as it does a large adsorbed molecule, far too high. The methods' agreement is therefore also counted without it. A search with twice the effort and another seed led DFT to a highest saddle or a product over 0.1 eV lower in 8 of 28 repeated cases (by up to 1.19 eV), and to another sort of outcome in 3. On bare oxides alone, it found a lower one in 4 of 7. "], "members": [{"member": "Al(CH₃)₃", "note": "F* + Al(CH₃)₃ → CH₃* + AlF(CH₃)₂. Al goes to a terminal F of the same Zr atom. The Al–F bond is already made at the path's start, and its forming may have a barrier. In r²SCAN+rVV10 this path's own products lie 1.5 eV above the saddle. Its own record lists a doubt.", "r²SCAN+rVV10": 0.18, "HSE06-D3(BJ)": 0.18, "rev-vdW-DF2": 0.17, "RPBE": 0.22, "ωB97M-V": 0.12}, {"member": "AlCl(CH₃)₂", "note": "F* + AlCl(CH₃)₂ → CH₃* + AlFCl(CH₃). Al goes to a terminal F of the same Zr atom. The Al–F bond is already made at the path's start, and its forming may have a barrier. In r²SCAN+rVV10 this path's own products lie 1.3 eV above the saddle. No path was converged up to one of its minima, so a higher saddle may lie there. Its own record lists a doubt. It counts from the gas bound at another site.", "r²SCAN+rVV10": 0.9, "HSE06-D3(BJ)": 0.93, "rev-vdW-DF2": 0.9, "RPBE": 0.87, "ωB97M-V": 0.89}], "agreement": {"margin": 0.03, "all methods but RPBE": {"on_each_member's_sign": {"agree": 2, "disagree": 0}, "on_each_pair's_order": {"agree": 1, "disagree": 0}}, "all methods": {"on_each_member's_sign": {"agree": 2, "disagree": 0}, "on_each_pair's_order": {"agree": 1, "disagree": 0}}, "HSE06-D3(BJ) against r²SCAN+rVV10": {"on_each_member's_sign": {"agree": 2, "disagree": 0}, "on_each_pair's_order": {"agree": 1, "disagree": 0}, "mean_difference": 0.015, "mean_absolute_difference_as_percent_of_the_mean_size": 2.8, "mean_absolute_difference_in_changes_between_members_as_percent_of_their_mean_size": 4.2}, "rev-vdW-DF2 against r²SCAN+rVV10": {"on_each_member's_sign": {"agree": 2, "disagree": 0}, "on_each_pair's_order": {"agree": 1, "disagree": 0}, "mean_difference": -0.005, "mean_absolute_difference_as_percent_of_the_mean_size": 0.9, "mean_absolute_difference_in_changes_between_members_as_percent_of_their_mean_size": 1.4}, "ωB97M-V against r²SCAN+rVV10": {"on_each_member's_sign": {"agree": 2, "disagree": 0}, "on_each_pair's_order": {"agree": 1, "disagree": 0}, "mean_difference": -0.035, "mean_absolute_difference_as_percent_of_the_mean_size": 6.5, "mean_absolute_difference_in_changes_between_members_as_percent_of_their_mean_size": 6.9}, "RPBE against r²SCAN+rVV10": {"on_each_member's_sign": {"agree": 2, "disagree": 0}, "on_each_pair's_order": {"agree": 1, "disagree": 0}, "mean_difference": 0.005, "mean_absolute_difference_as_percent_of_the_mean_size": 6.5, "mean_absolute_difference_in_changes_between_members_as_percent_of_their_mean_size": 9.7}}}, {"quantity": "the largest rise on the whole way from the reactants to the products, any desorption included, in eV", "methods_and_checks": ["A model of a step in thermal atomic layer etching. Materials and reagents are varied systematically, so this pair needn't be a known or workable etch. A star marks what is bound to the surface. Each gas is the one written molecule, though some would condense or form dimers, as those of Al and Ga do strongly. Plane-wave PAW DFT on slabs in the DFT code, with no zero-point terms. A learned potential proposed the structures, r²SCAN+rVV10 converged them, and any other method is a single point on those. This sort missed our check against the temperatures at which chlorosilanes begin to exchange Cl for F on fluoride powders, which tests only an order. Over 14 cases, the path's highest point over the free reagent in r²SCAN+rVV10 put 16 of 22 like pairs (73%) in the measured order, where the mark was 75% and chance gives 50%. No other reagent or sort of surface was tested. Si(CH₃)₄, which doesn't react, lay above SiCl₄ on 5 of the 5 fluorides that have both values, where the mark was 5 of 6. No single step's measured barrier was found. RPBE has no dispersion term, so can put a state that dispersion binds, as it does a large adsorbed molecule, far too high. The methods' agreement is therefore also counted without it. A search with twice the effort and another seed led DFT to a highest saddle or a product over 0.1 eV lower in 8 of 28 repeated cases (by up to 1.19 eV), and to another sort of outcome in 3. On bare oxides alone, it found a lower one in 4 of 7. "], "members": [{"member": "Al(CH₃)₃", "note": "F* + Al(CH₃)₃ → CH₃* + AlF(CH₃)₂. Al goes to a terminal F of the same Zr atom. The Al–F bond is already made at the path's start, and its forming may have a barrier. In r²SCAN+rVV10 this path's own products lie 1.5 eV above the saddle. In r²SCAN+rVV10 it is the leaving molecule's desorption (with any later settling of the surface), after the exchange, from the most strongly bound state that a separate search found, into which no path was calculated. Along the path alone it's 1.96 eV. Its own record lists a doubt.", "r²SCAN+rVV10": 2.11, "HSE06-D3(BJ)": 2.01, "rev-vdW-DF2": 1.72, "RPBE": 0.74, "ωB97M-V": 2.08}, {"member": "AlCl(CH₃)₂", "note": "F* + AlCl(CH₃)₂ → CH₃* + AlFCl(CH₃). Al goes to a terminal F of the same Zr atom. The Al–F bond is already made at the path's start, and its forming may have a barrier. In r²SCAN+rVV10 this path's own products lie 1.3 eV above the saddle. No path was converged up to one of its minima, so a higher saddle may lie there. Its own record lists a doubt. It counts from the gas bound at another site.", "r²SCAN+rVV10": 2.22, "HSE06-D3(BJ)": 2.13, "rev-vdW-DF2": 1.92, "RPBE": 1.0, "ωB97M-V": 2.18}], "agreement": {"margin": 0.03, "all methods but RPBE": {"on_each_member's_sign": {"agree": 2, "disagree": 0}, "on_each_pair's_order": {"agree": 1, "disagree": 0}}, "all methods": {"on_each_member's_sign": {"agree": 2, "disagree": 0}, "on_each_pair's_order": {"agree": 1, "disagree": 0}}, "HSE06-D3(BJ) against r²SCAN+rVV10": {"on_each_member's_sign": {"agree": 2, "disagree": 0}, "on_each_pair's_order": {"agree": 1, "disagree": 0}, "mean_difference": -0.095, "mean_absolute_difference_as_percent_of_the_mean_size": 4.4, "mean_absolute_difference_in_changes_between_members_as_percent_of_their_mean_size": 9.1}, "rev-vdW-DF2 against r²SCAN+rVV10": {"on_each_member's_sign": {"agree": 2, "disagree": 0}, "on_each_pair's_order": {"agree": 1, "disagree": 0}, "mean_difference": -0.345, "mean_absolute_difference_as_percent_of_the_mean_size": 15.9, "mean_absolute_difference_in_changes_between_members_as_percent_of_their_mean_size": 81.8}, "ωB97M-V against r²SCAN+rVV10": {"on_each_member's_sign": {"agree": 2, "disagree": 0}, "on_each_pair's_order": {"agree": 1, "disagree": 0}, "mean_difference": -0.035, "mean_absolute_difference_as_percent_of_the_mean_size": 1.6, "mean_absolute_difference_in_changes_between_members_as_percent_of_their_mean_size": 9.1}, "RPBE against r²SCAN+rVV10": {"on_each_member's_sign": {"agree": 2, "disagree": 0}, "on_each_pair's_order": {"agree": 1, "disagree": 0}, "mean_difference": -1.29, "mean_absolute_difference_as_percent_of_the_mean_size": 59.8, "mean_absolute_difference_in_changes_between_members_as_percent_of_their_mean_size": 136.4}}}, {"quantity": "the saddle's energy from the gas, in eV", "methods_and_checks": ["A model of a step in thermal atomic layer etching. Materials and reagents are varied systematically, so this pair needn't be a known or workable etch. A star marks what is bound to the surface. Each gas is the one written molecule, though some would condense or form dimers, as those of Al and Ga do strongly. Plane-wave PAW DFT on slabs in the DFT code, with no zero-point terms. A learned potential proposed the structures, r²SCAN+rVV10 converged them, and any other method is a single point on those. This sort missed our check against the temperatures at which chlorosilanes begin to exchange Cl for F on fluoride powders, which tests only an order. Over 14 cases, the path's highest point over the free reagent in r²SCAN+rVV10 put 16 of 22 like pairs (73%) in the measured order, where the mark was 75% and chance gives 50%. No other reagent or sort of surface was tested. Si(CH₃)₄, which doesn't react, lay above SiCl₄ on 5 of the 5 fluorides that have both values, where the mark was 5 of 6. No single step's measured barrier was found. RPBE has no dispersion term, so can put a state that dispersion binds, as it does a large adsorbed molecule, far too high. The methods' agreement is therefore also counted without it. A search with twice the effort and another seed led DFT to a highest saddle or a product over 0.1 eV lower in 8 of 28 repeated cases (by up to 1.19 eV), and to another sort of outcome in 3. On bare oxides alone, it found a lower one in 4 of 7. "], "members": [{"member": "Al(CH₃)₃", "note": "F* + Al(CH₃)₃ → CH₃* + AlF(CH₃)₂. Al goes to a terminal F of the same Zr atom. The Al–F bond is already made at the path's start, and its forming may have a barrier. In r²SCAN+rVV10 this path's own products lie 1.5 eV above the saddle. Its own record lists a doubt.", "r²SCAN+rVV10": -1.22, "HSE06-D3(BJ)": -1.13, "rev-vdW-DF2": -0.9, "RPBE": 0.15, "ωB97M-V": -1.21}, {"member": "AlCl(CH₃)₂", "note": "F* + AlCl(CH₃)₂ → CH₃* + AlFCl(CH₃). Al goes to a terminal F of the same Zr atom. The Al–F bond is already made at the path's start, and its forming may have a barrier. In r²SCAN+rVV10 this path's own products lie 1.3 eV above the saddle. No path was converged up to one of its minima, so a higher saddle may lie there. Its own record lists a doubt.", "r²SCAN+rVV10": -0.92, "HSE06-D3(BJ)": -0.81, "rev-vdW-DF2": -0.56, "RPBE": 0.48, "ωB97M-V": -0.89}], "agreement": {"margin": 0.03, "all methods but RPBE": {"on_each_member's_sign": {"agree": 2, "disagree": 0}, "on_each_pair's_order": {"agree": 1, "disagree": 0}}, "all methods": {"on_each_member's_sign": {"agree": 0, "disagree": 2}, "on_each_pair's_order": {"agree": 1, "disagree": 0}}, "HSE06-D3(BJ) against r²SCAN+rVV10": {"on_each_member's_sign": {"agree": 2, "disagree": 0}, "on_each_pair's_order": {"agree": 1, "disagree": 0}, "mean_difference": 0.1, "mean_absolute_difference_as_percent_of_the_mean_size": 9.3, "mean_absolute_difference_in_changes_between_members_as_percent_of_their_mean_size": 6.7}, "rev-vdW-DF2 against r²SCAN+rVV10": {"on_each_member's_sign": {"agree": 2, "disagree": 0}, "on_each_pair's_order": {"agree": 1, "disagree": 0}, "mean_difference": 0.34, "mean_absolute_difference_as_percent_of_the_mean_size": 31.8, "mean_absolute_difference_in_changes_between_members_as_percent_of_their_mean_size": 13.3}, "ωB97M-V against r²SCAN+rVV10": {"on_each_member's_sign": {"agree": 2, "disagree": 0}, "on_each_pair's_order": {"agree": 1, "disagree": 0}, "mean_difference": 0.02, "mean_absolute_difference_as_percent_of_the_mean_size": 1.9, "mean_absolute_difference_in_changes_between_members_as_percent_of_their_mean_size": 6.7}, "RPBE against r²SCAN+rVV10": {"on_each_member's_sign": {"agree": 0, "disagree": 2}, "on_each_pair's_order": {"agree": 1, "disagree": 0}, "mean_difference": 1.38, "mean_absolute_difference_as_percent_of_the_mean_size": 129.4, "mean_absolute_difference_in_changes_between_members_as_percent_of_their_mean_size": 10.0}}}, {"quantity": "the adsorption energy, in eV", "methods_and_checks": ["A model of a step in thermal atomic layer etching. Materials and reagents are varied systematically, so this pair needn't be a known or workable etch. A star marks what is bound to the surface. Each gas is the one written molecule, though some would condense or form dimers, as those of Al and Ga do strongly. Plane-wave PAW DFT on slabs in the DFT code, with no zero-point terms. A learned potential proposed the structures, r²SCAN+rVV10 converged them, and any other method is a single point on those. This sort missed our check against the temperatures at which chlorosilanes begin to exchange Cl for F on fluoride powders, which tests only an order. Over 14 cases, the path's highest point over the free reagent in r²SCAN+rVV10 put 16 of 22 like pairs (73%) in the measured order, where the mark was 75% and chance gives 50%. No other reagent or sort of surface was tested. Si(CH₃)₄, which doesn't react, lay above SiCl₄ on 5 of the 5 fluorides that have both values, where the mark was 5 of 6. No single step's measured barrier was found. RPBE has no dispersion term, so can put a state that dispersion binds, as it does a large adsorbed molecule, far too high. The methods' agreement is therefore also counted without it. A search with twice the effort and another seed led DFT to a highest saddle or a product over 0.1 eV lower in 8 of 28 repeated cases (by up to 1.19 eV), and to another sort of outcome in 3. On bare oxides alone, it found a lower one in 4 of 7. "], "members": [{"member": "Al(CH₃)₃", "note": "F* + Al(CH₃)₃ → CH₃* + AlF(CH₃)₂. The gas is bound as an adduct, by its Al to the surface's F. Its own record lists a doubt.", "r²SCAN+rVV10": -1.41, "HSE06-D3(BJ)": -1.32, "rev-vdW-DF2": -1.06, "RPBE": -0.07, "ωB97M-V": -1.33}, {"member": "AlCl(CH₃)₂", "note": "F* + AlCl(CH₃)₂ → CH₃* + AlFCl(CH₃). The gas is bound as an adduct, by its Al to the surface's F. Its own record lists a doubt.", "r²SCAN+rVV10": -1.81, "HSE06-D3(BJ)": -1.74, "rev-vdW-DF2": -1.46, "RPBE": -0.39, "ωB97M-V": -1.78}], "agreement": {"margin": 0.03, "all methods but RPBE": {"on_each_member's_sign": {"agree": 2, "disagree": 0}, "on_each_pair's_order": {"agree": 1, "disagree": 0}}, "all methods": {"on_each_member's_sign": {"agree": 2, "disagree": 0}, "on_each_pair's_order": {"agree": 1, "disagree": 0}}, "HSE06-D3(BJ) against r²SCAN+rVV10": {"on_each_member's_sign": {"agree": 2, "disagree": 0}, "on_each_pair's_order": {"agree": 1, "disagree": 0}, "mean_difference": 0.08, "mean_absolute_difference_as_percent_of_the_mean_size": 5.0, "mean_absolute_difference_in_changes_between_members_as_percent_of_their_mean_size": 5.0}, "rev-vdW-DF2 against r²SCAN+rVV10": {"on_each_member's_sign": {"agree": 2, "disagree": 0}, "on_each_pair's_order": {"agree": 1, "disagree": 0}, "mean_difference": 0.35, "mean_absolute_difference_as_percent_of_the_mean_size": 21.7, "mean_absolute_difference_in_changes_between_members_as_percent_of_their_mean_size": 0.0}, "ωB97M-V against r²SCAN+rVV10": {"on_each_member's_sign": {"agree": 2, "disagree": 0}, "on_each_pair's_order": {"agree": 1, "disagree": 0}, "mean_difference": 0.055, "mean_absolute_difference_as_percent_of_the_mean_size": 3.4, "mean_absolute_difference_in_changes_between_members_as_percent_of_their_mean_size": 12.5}, "RPBE against r²SCAN+rVV10": {"on_each_member's_sign": {"agree": 2, "disagree": 0}, "on_each_pair's_order": {"agree": 1, "disagree": 0}, "mean_difference": 1.38, "mean_absolute_difference_as_percent_of_the_mean_size": 85.7, "mean_absolute_difference_in_changes_between_members_as_percent_of_their_mean_size": 20.0}}}, {"quantity": "the reaction energy, in eV", "methods_and_checks": ["A model of a step in thermal atomic layer etching. Materials and reagents are varied systematically, so this pair needn't be a known or workable etch. A star marks what is bound to the surface. Each gas is the one written molecule, though some would condense or form dimers, as those of Al and Ga do strongly. Plane-wave PAW DFT on slabs in the DFT code, with no zero-point terms. A learned potential proposed the structures, r²SCAN+rVV10 converged them, and any other method is a single point on those. This sort missed our check against the temperatures at which chlorosilanes begin to exchange Cl for F on fluoride powders, which tests only an order. Over 14 cases, the path's highest point over the free reagent in r²SCAN+rVV10 put 16 of 22 like pairs (73%) in the measured order, where the mark was 75% and chance gives 50%. No other reagent or sort of surface was tested. Si(CH₃)₄, which doesn't react, lay above SiCl₄ on 5 of the 5 fluorides that have both values, where the mark was 5 of 6. No single step's measured barrier was found. RPBE has no dispersion term, so can put a state that dispersion binds, as it does a large adsorbed molecule, far too high. The methods' agreement is therefore also counted without it. A search with twice the effort and another seed led DFT to a highest saddle or a product over 0.1 eV lower in 8 of 28 repeated cases (by up to 1.19 eV), and to another sort of outcome in 3. On bare oxides alone, it found a lower one in 4 of 7. "], "members": [{"member": "Al(CH₃)₃", "note": "F* + Al(CH₃)₃ → CH₃* + AlF(CH₃)₂. Its own record lists a doubt.", "r²SCAN+rVV10": 0.24, "HSE06-D3(BJ)": 0.22, "rev-vdW-DF2": 0.29, "RPBE": 0.45, "ωB97M-V": 0.24}, {"member": "AlCl(CH₃)₂", "note": "F* + AlCl(CH₃)₂ → CH₃* + AlFCl(CH₃). Its own record lists a doubt.", "r²SCAN+rVV10": 0.4, "HSE06-D3(BJ)": 0.39, "rev-vdW-DF2": 0.46, "RPBE": 0.61, "ωB97M-V": 0.41}], "agreement": {"margin": 0.03, "all methods but RPBE": {"on_each_member's_sign": {"agree": 2, "disagree": 0}, "on_each_pair's_order": {"agree": 1, "disagree": 0}}, "all methods": {"on_each_member's_sign": {"agree": 2, "disagree": 0}, "on_each_pair's_order": {"agree": 1, "disagree": 0}}, "HSE06-D3(BJ) against r²SCAN+rVV10": {"on_each_member's_sign": {"agree": 2, "disagree": 0}, "on_each_pair's_order": {"agree": 1, "disagree": 0}, "mean_difference": -0.015, "mean_absolute_difference_as_percent_of_the_mean_size": 4.7, "mean_absolute_difference_in_changes_between_members_as_percent_of_their_mean_size": 6.2}, "rev-vdW-DF2 against r²SCAN+rVV10": {"on_each_member's_sign": {"agree": 2, "disagree": 0}, "on_each_pair's_order": {"agree": 1, "disagree": 0}, "mean_difference": 0.055, "mean_absolute_difference_as_percent_of_the_mean_size": 17.2, "mean_absolute_difference_in_changes_between_members_as_percent_of_their_mean_size": 6.3}, "ωB97M-V against r²SCAN+rVV10": {"on_each_member's_sign": {"agree": 2, "disagree": 0}, "on_each_pair's_order": {"agree": 1, "disagree": 0}, "mean_difference": 0.005, "mean_absolute_difference_as_percent_of_the_mean_size": 1.6, "mean_absolute_difference_in_changes_between_members_as_percent_of_their_mean_size": 6.2}, "RPBE against r²SCAN+rVV10": {"on_each_member's_sign": {"agree": 2, "disagree": 0}, "on_each_pair's_order": {"agree": 1, "disagree": 0}, "mean_difference": 0.21, "mean_absolute_difference_as_percent_of_the_mean_size": 65.6, "mean_absolute_difference_in_changes_between_members_as_percent_of_their_mean_size": 0.0}}}]}